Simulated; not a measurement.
{"formula": "IrPdCuSn", "space_group": "F-43m", "property": "Mössbauer parameters", "of": {"nucleus": "119Sn"}, "method": {"name": "r²SCAN", "program": "dft", "known_error": "In our tests its isomer shifts missed 27 measured ones by 0.12 mm/s on average, and its splittings were typically a quarter off, and too large for tin(II)."}, "notes": ["The parameters are for atoms at rest. Velocities are for the γ ray of 23.87 keV.", "The isomer shift is against CaSnO₃ or SnO₂, from the density at the nucleus by a straight line that is fitted to the measured shifts of 27 sites. How well it ranks similar crystals hasn't been tested.", "The values leave out spin–orbit coupling."], "values": {"sites": {"Sn": {"isomer_shift_mm_per_s": 1.21, "quadrupole_splitting_mm_per_s": 0}}}, "structure": {"cell": {"a": 6.231}, "sites": [["Ir", "4a", 0, 0, 0], ["Pd", "4b", 0.5, 0.5, 0.5], ["Cu", "4c", 0.25, 0.25, 0.25], ["Sn", "4d", 0.75, 0.75, 0.75]], "relaxed_in": "r²SCAN", "starting_structure": "a calculated one from the Alexandria database"}, "ground_state": {"method": "r²SCAN", "program": "dft", "energy_above_hull_meV_per_atom": 64, "magnetic_order": "none"}, "notes_on_the_results": {"notes": ["By Löwdin's projections, Sn's valence shell holds 1.33 s and 2.86 p electrons. These counts move charge from anions to cations, so they compare only between sites with like neighbours, and to about 0.03 electron. In a few test crystals an s electron was worth about +3.6 mm/s of shift, and a p electron −0.4."]}, "run_times": {"this_property": ["r²SCAN single point with electric field gradients, 2 runs (4 atoms): 20 s (19×19×19 k-mesh) and 39 s (25×25×25 k-mesh) on 4 vCPUs (AMD EPYC).", "r²SCAN single point (4 atoms, 15×15×15 k-mesh): 22 s on 4 vCPUs (Intel Xeon).", "Together these used 5.4 vCPU-minutes."]}}